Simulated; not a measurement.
{"formula": "YCuS2", "space_group": "P2_12_12_1", "property": "surface energy and band edges", "of": {"face": "(0 1 0)", "termination": "S, with S at 0.83 Å beneath it as cut"}, "method": {"name": "r²SCAN on a slab, with HSE06 for the band edges that are marked so", "program": "dft", "known_error": "In our tests on ten faces, ionisation energies were on average 0.4 eV off in HSE06 and 0.8 in r²SCAN, and up to 1.1 and 1.7 too low (MgO), and seven faces' affinities 0.3 and 0.4 eV off on average, and up to 0.9 and 1.2; the surface energy is untested."}, "notes": ["The cut isn't flat, but goes round some atoms.", "The slab is bare and stoichiometric. A learned potential (PET-OMat) chose its cut and starting positions, from which r²SCAN relaxed it, with its middle held. A reconstruction may have been missed.", "The remaining notes are on the crystal's structure and ground state.", "r²SCAN puts Cu's and Ag's filled d levels too high, so such a compound's gap is typically 0.6 to 1.1 eV too narrow, and can close."], "caution": "Some of these results are doubtful; see the notes after them.", "values": {"surface_energy_J_per_m2": 0.62, "ionisation_energy_eV": 5.85, "electron_affinity_eV": 4.51, "ionisation_energy_hse06_eV": 6.45, "electron_affinity_hse06_eV": 4.35, "gap_at_face_eV": 1.34, "tensile_surface_stress_averaged_over_directions_N_per_m": 1.1, "outer_atoms_move_out_from_slab_middle_A": {"S": 0.06}}, "structure": {"cell": {"a": 4.21, "b": 6.059, "c": 12.557}, "sites": [["Y", "4a", 0.2272, 0.1862, 0.1233], ["Cu", "4a", 0.008, 0.3111, 0.6287], ["S", "4a", 0.2266, 0.1127, 0.7767], ["S", "4a", 0.2331, 0.5241, 0.9804]], "relaxed_in": "r²SCAN", "starting_structure": "a calculated one from the Materials Cloud three-dimensional crystals database, as copied in the data set Massive Atomic Diversity", "slab": {"atoms": 48, "thickness_A": 18.2, "surface_cell": {"a": 4.21, "b": 12.56, "gamma": 90.0}}}, "ground_state": {"method": "r²SCAN", "program": "dft", "energy_above_hull_meV_per_atom": 52, "magnetic_order": "none"}, "notes_on_the_results": {"notes": ["Relaxing forms new Cu–S bonds of 2.31 Å in place of severed ones.", "It moves Cu atoms by up to 1.4 Å, so the values are of a face that has rearranged, and may no longer end as it was cut.", "The cut breaks 11.4 Cu–S (2.38 to 2.44 Å) and 3.8 Y–S (2.65 Å) bonds per nm², besides 7.6 Y–Cu (3.21 to 3.24 Å) contacts, for the two new faces together.", "The remaining notes are on the crystal's structure and ground state.", "The crystal lies 52 meV per atom above another structure of this formula, one from the Materials Project in space group Pnma."]}, "run_times": {"this_property": ["The learned potential PET-OMat, first guess at the structure, which DFT may not use (16 atoms): 8 s on 4 vCPUs (AMD EPYC).", "The learned potential PET-OMat, screening and relaxations of candidate slabs, 3 runs (at most 128 atoms): from 42 s (1 face) to 9.6 min (13 faces) on 16 vCPUs (AMD EPYC), summing to 12 min.", "r²SCAN relaxation in a fixed cell, 8 runs (cell with vacuum): from 10 s (16 atoms, 12 k-points, 5 steps) to 52 s (48 atoms, 8 k-points, 7 steps) on 16 vCPUs (AMD EPYC), summing to 3.7 min.", "r²SCAN single point, 9 runs: from 11 s (16 atoms, 6 k-points, cell with vacuum) to 43 s (32 atoms, 8 k-points, cell with vacuum) on 4 vCPUs (AMD EPYC), summing to 3.4 min.", "r²SCAN single point, 6 runs (cell with vacuum): from 14 s (32 atoms, 20 k-points) to 36 s (48 atoms, 21 k-points) on 16 vCPUs (AMD EPYC), summing to 2.2 min.", "r²SCAN single point with band energies, 4 runs (cell with vacuum): from 37 s (32 atoms, 20 k-points, bands at 26 k-points) to 86 s (48 atoms, 21 k-points, bands at 21 k-points) on 16 vCPUs (AMD EPYC), summing to 4.0 min.", "r²SCAN single point with band energies, 2 runs (16 atoms, bands at 1 k-point): 15 s (30 k-points) and 19 s (64 k-points) on 4 vCPUs (AMD EPYC).", "HSE06 single point with band energies (16 atoms, 64 k-points, bands at 2 k-points): 52 s on 16 vCPUs (AMD EPYC).", "HSE06 single point, 4 runs (cell with vacuum): from 16 s (16 atoms, 6 k-points) to 2.0 min (32 atoms, 8 k-points) on 16 vCPUs (AMD EPYC), summing to 3.2 min.", "Together these used 7.2 vCPU-hours.", "These runs were for 4 cuts of its faces together."]}}